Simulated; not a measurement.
{"property": "how strain changes a hop's barrier", "host": "monoclinic ZrO2", "formula": "ZrO2", "defect": "Cl on a site of O paired with a vacancy of O", "symbol": "Cl_O–v_O", "method": "Plane-wave PAW DFT in our DFT code, in a supercell of 144 sites with one k-point away from Γ, Gaussian smearing of 0.01 eV and no symmetry, at 0 K and without vibrations, dispersion or spin–orbit coupling. The starts are the lowest form and the highest saddle of the lowest path for long-range travel that a search with elastic bands had found in r²SCAN, without strain and with an older build. That path keeps the vacancy within 4.3 Å of the guest. r²SCAN relaxed the atoms to 0.005 eV/Å without strain, and to 0.01 at each strain of the series. The saddle, to twice those forces, came from a minimum-mode search that tested its curvature and order once but not its ends, and was mostly followed by relaxations across that mode and our own Newton steps along it. HSE06 and PBEsol each moved the atoms again, without strain. Each method has its own lattice and elastic constants, and its cutoff's middle is 570 eV in r²SCAN, 510 eV in HSE06 and 510 eV in PBEsol. Each relaxed cell was searched for lower electronic states. A strained one starts from the unstrained structure and magnetic order, so another form may come lower under strain. Dipoles come from the stress less the perfect supercell's, averaged over the defect's own symmetry. Charged formation energies have Kumagai and Oba's correction, with r²SCAN's static permittivity and its slope in the strain. Their dipoles take the band edge's own slope, in place of the program's estimated offset. A barrier is a plain difference of energies.", "known_error": "This kind missed its check against measurements. The main methods missed five measured migration volumes, all small, by 93% of their mean size on average. Only one was in a host with a gap, germanium, where r²SCAN has the right sign but over twice the size. No saddle's anisotropy was checked. A migration volume can depend on the supercell's size, mostly in oxides and Ge. In r²SCAN a larger supercell changed 13 of 77 migration volumes by over 10% and 0.5 Å³, with a median of 19% among those. Ten of them were among the 32 in oxides, and two among the five in Ge.", "definitions": "Strain and stress are positive in tension. The conventional cell's a lies along x and its b in the plane of x and y, and tensors are listed as xx, yy, zz, yz, xz and xy. The elastic dipole is minus the formation energy's slope in the strain, with the atoms' chemical potentials fixed. The relaxation volume is that energy's slope in the pressure, where 1 Å³ is 6.24 meV/GPa. It's the crystal's change of volume at a fixed number of sites. An atom's listed neighbours are only its nearest, and may leave out bonds that are over about a tenth longer. So these volumes and the series leave out the new site that a vacancy's atom may take elsewhere, which its formation volume and enthalpy would include. A charged defect's values depend on where its electrons go, and have the Fermi level tied to the valence band's top unless they name the conduction band. Where a strain splits either edge, dipoles and slopes take its mean. The barrier is the saddle's energy over the lowest form's, which needn't lie beside it, and leaves out the defect's formation. The migration dipole is the saddle's less the mean over the lowest form's orientations, and a positive migration volume means that pressure raises the barrier. Under biaxial strain the crystal is a film on the named plane with a free face, and under uniaxial stress a bar along the named direction with free sides, both by linear elasticity.", "notes": ["Another path's top lay within 0.15 eV of this saddle, and could come lower under strain.", "This charge needn't be the stable one at a given Fermi level.", "Without strain, one such path runs only within one plane, or any equivalent one, and the search found none as low that spreads further.", "At a biaxial strain of -2% in r²SCAN, the saddle may have changed its form, as an atom moved 0.40 Å."], "host_crystal": {"space_group": "P2_1/c", "a_b_c_Å": {"r²SCAN": [5.153, 5.225, 5.33], "HSE06": [5.15, 5.197, 5.323], "PBEsol": [5.128, 5.211, 5.296]}, "β_in_r²SCAN_degrees": 99.4, "volume_per_atom_Å3": {"r²SCAN": 11.8, "HSE06": 11.71, "PBEsol": 11.63}, "bulk_modulus_GPa": {"r²SCAN": 176, "HSE06": 203, "PBEsol": 170}, "elastic_constants_in_r²SCAN_GPa": {"C11": 320, "C12": 175, "C13": 88, "C15": 48, "C22": 399, "C23": 166, "C25": -6, "C33": 248, "C35": 9, "C44": 86, "C46": -10, "C55": 89, "C66": 130}, "band_gap_eV": {"r²SCAN": 4.15, "HSE06": 5.3, "PBEsol": 3.59}, "gap_under_pressure_meV_per_GPa": {"r²SCAN": 0.8, "HSE06": -3.6, "PBEsol": 6.0}}, "lowest_form": {"charge": 3, "net_spin_μB": 0, "structure_in_r²SCAN": {"point_group_within_0.1_Å": "1", "in_words": "One Cl lies between the sites, with 3 Zr at 2.50 to 2.64 Å, 5 O at 2.65 to 2.77 Å and 1 Zr at 2.90 Å. A site of O, which in the perfect crystal has 3 neighbours at a mean 2.09 Å, is empty, with 3 Zr at 2.22 to 2.36 Å from its middle. A site of O, which in the perfect crystal has 3 neighbours at a mean 2.09 Å, is empty, with 3 Zr at 2.30 to 2.39 Å from its middle. The host's other largest moves are Zr by 0.36 Å and O by 0.36 Å.", "nearest_atoms_Å": ["Cl 0.10 0.35 0.20", "Zr 1.61 -1.76 1.50", "Zr -1.61 1.05 2.03", "Zr -0.63 0.99 -3.44", "Zr 2.13 1.45 -1.09", "Zr -1.22 -1.56 -0.72", "O -2.54 -0.22 0.39", "O -0.60 0.05 3.57", "O 0.64 -2.30 -0.37", "O 2.71 -0.13 0.26", "O 0.79 2.93 -0.45", "O 0.17 2.13 2.30"]}, "Bader_charges_and_volumes_in_r²SCAN": "Cl -0.72 e and 20.9 Å³; the perfect host's O -1.34 e and 12.7 Å³; the perfect host's Zr +2.69 e and 10.0 Å³", "elastic_dipole_eV": {"r²SCAN": [9.9, 14.5, 11.4, 2.2, 3.0, 1.8], "HSE06": [10.2, 13.7, 14.2, 2.2, 3.1, 1.6], "PBEsol": [7.9, 14.5, 9.0, 2.1, 3.4, 1.9]}, "relaxation_volume_Å3": {"r²SCAN": 9.1, "HSE06": 9.5, "PBEsol": 7.1}, "relaxation_volume_with_the_Fermi_level_at_the_conduction_band_Å3": {"r²SCAN": 9.4, "HSE06": 7.7, "PBEsol": 10.0}}, "saddle": {"charge": 3, "net_spin_μB": 0, "structure_in_r²SCAN": {"point_group_within_0.1_Å": "1", "in_words": "One Cl has 2 Zr at 2.43 to 2.46 Å, 7 O at 2.58 to 2.91 Å, 1 Zr at 2.73 Å and 1 Zr at 2.98 Å, and lies 0.87 Å from a site of O, which in the perfect crystal has 3 neighbours at a mean 2.09 Å. One O lies between the sites, with 1 Zr at 1.91 Å and 1 Zr at 2.65 Å. A site of O, which in the perfect crystal has 3 neighbours at a mean 2.09 Å, is empty, with 3 Zr at 2.23 to 2.31 Å from its middle. A site of O, which in the perfect crystal has 3 neighbours at a mean 2.09 Å, is empty, with 3 Zr at 2.15 to 2.30 Å from its middle. The host's other largest moves are O by 0.40 Å, Zr by 0.35 Å and O by 0.33 Å.", "nearest_atoms_Å": ["Cl -0.81 -0.01 2.07", "O 0.39 0.04 -0.57", "Zr -1.49 -0.33 -0.56", "Zr 1.78 2.34 -0.89", "Zr 1.77 -3.00 -1.07", "Zr -0.87 2.00 -3.29", "Zr 1.50 -0.68 1.72", "Zr -1.87 2.20 2.22", "O 0.25 -2.36 2.17", "O -1.12 1.54 4.26", "O -2.78 0.99 0.48", "O -2.36 -1.84 0.65", "O -3.34 0.86 3.12", "O -2.80 -1.73 3.32", "Zr -2.12 -0.21 4.73"]}, "Bader_charges_and_volumes_in_r²SCAN": "Cl -0.69 e and 18.6 Å³; O -1.30 e and 17.3 Å³", "elastic_dipole_eV": {"r²SCAN": [5.0, 18.9, 0.7, 4.9, 6.2, -9.5], "HSE06": [7.2, 19.9, 5.2, 5.2, 5.3, -10.0], "PBEsol": [3.7, 17.4, -1.0, 4.4, 6.5, -9.0]}, "relaxation_volume_Å3": {"r²SCAN": 1.0, "HSE06": 5.4, "PBEsol": -0.5}, "relaxation_volume_with_the_Fermi_level_at_the_conduction_band_Å3": {"r²SCAN": 1.4, "HSE06": 3.7, "PBEsol": 2.4}}, "hop": {"largest_moves_between_its_ends": "O by (0.6, -2.2, 0.9) Å", "barrier_eV": {"r²SCAN": 1.83, "HSE06": 1.94, "PBEsol": 1.69}, "migration_dipole_eV": {"r²SCAN": [-4.8, 4.4, -10.7, 4.9, 3.1, -9.5], "HSE06": [-2.9, 6.3, -9.0, 5.2, 2.3, -10.0], "PBEsol": [-4.1, 2.9, -9.9, 4.4, 3.1, -9.0]}, "migration_volume_Å3": {"r²SCAN": -8.0, "HSE06": -4.0, "PBEsol": -7.6}, "slopes_of_the_barrier": {"meV_per_%_of_biaxial_strain": {"(0 0 1)": {"r²SCAN": -91, "HSE06": -109, "PBEsol": -73}}, "meV_per_%_of_strain_under_uniaxial_stress": {"[1 0 0]": {"r²SCAN": 79, "HSE06": 54, "PBEsol": 64}}}, "classical_rates_with_an_assumed_prefactor_of_1e13_per_s": {"at_400_°C": {"log10_of_hops_per_s": {"r²SCAN": -0.7, "HSE06": -1.5, "PBEsol": 0.3}, "factor_at_1_GPa_of_pressure": {"r²SCAN": 2.4, "HSE06": 1.5, "PBEsol": 2.3}, "range_of_the_methods_in_decades": 1.9}}}, "agreement_of_the_methods": "Each of the defect's volumes and slopes has 3 methods. Of the 7 that aren't close to zero, they differ on the sign of 1 (the volume of the saddle), and their range is a median 33% of the largest size. With r²SCAN in VASP at 600 eV, on the same lattice, elastic constants and k-points, the migration volume is -8.0 Å³ against -8.0, which differs by 0% of the host's volume per atom. Its dipole's components change by up to 0.0 eV and its principal values by 0.0, of at most 16.1.", "series_in_r²SCAN": {"hydrostatic_pressure": {"volume_change_%": [-1.5, 0.0, 1.5], "pressure_GPa": [2.44, 0.0, -2.84], "lowest_form": {"mean_distance_from_Cl_to_its_3_nearest_Zr_Å": [2.559, 2.581, 2.607], "mean_distance_from_an_empty_site_of_O_to_its_neighbours_Å": [2.305, 2.312, 2.325]}, "saddle": {"mean_distance_from_Cl_to_its_2_nearest_Zr_Å": [2.437, 2.443, 2.449], "mean_distance_from_an_empty_site_of_O_to_its_neighbours_less_any_that_has_left_its_site_Å": [2.244, 2.253, 2.267]}, "barrier_eV": [1.691, 1.834, 1.94]}, "biaxial_strain_on_(0 0 1)": {"strain_%": [-2.0, -1.0, 0.0, 1.0, 2.0], "stress_GPa": [-7.99, -4.03, 0.0, 3.92, 7.67], "volume_change_per_unit_strain": 0.99, "lowest_form": {"mean_distance_from_Cl_to_its_3_nearest_Zr_Å": [2.561, 2.57, 2.581, 2.595, 2.609], "mean_distance_from_an_empty_site_of_O_to_its_neighbours_Å": [2.289, 2.299, 2.312, 2.327, 2.341]}, "saddle": {"mean_distance_from_Cl_to_its_2_nearest_Zr_Å": [2.395, 2.421, 2.443, 2.464, 2.486], "mean_distance_from_an_empty_site_of_O_to_its_neighbours_less_any_that_has_left_its_site_Å": [2.223, 2.237, 2.253, 2.268, 2.282]}, "barrier_eV": [2.052, 1.931, 1.834, 1.744, 1.658]}, "uniaxial_stress_along_[1 0 0]": {"strain_%": [-1.0, 0.0, 1.0], "stress_GPa": [-2.08, 0.0, 2.22], "volume_change_per_unit_strain": 0.52, "lowest_form": {"mean_distance_from_Cl_to_its_3_nearest_Zr_Å": [2.568, 2.581, 2.596], "mean_distance_from_an_empty_site_of_O_to_its_neighbours_Å": [2.311, 2.312, 2.316]}, "saddle": {"mean_distance_from_Cl_to_its_2_nearest_Zr_Å": [2.437, 2.443, 2.449], "mean_distance_from_an_empty_site_of_O_to_its_neighbours_less_any_that_has_left_its_site_Å": [2.254, 2.253, 2.255]}, "barrier_eV": [1.748, 1.834, 1.904]}}, "run_times": ["r²SCAN relaxation and search for lower states of the perfect supercell, in our DFT code (144 atoms): 147 s on 8 vCPUs (AMD EPYC).", "r²SCAN relaxation and search for lower states, in our DFT code (143 atoms): 259 s on 8 vCPUs (AMD EPYC).", "r²SCAN relaxations and searches for lower states under strain of the perfect supercell, in our DFT code, 3 runs (144 atoms): 333 to 593 s each on 8 vCPUs (AMD EPYC).", "r²SCAN relaxations and searches for lower states under strain, in our DFT code (143 atoms): 1,297 s on 8 vCPUs (AMD EPYC).", "r²SCAN saddle search and search for lower states, in our DFT code (143 atoms): 551 s on 8 vCPUs (AMD EPYC).", "r²SCAN saddle searches and searches for lower states under strain, in our DFT code (143 atoms): 1,803 s on 8 vCPUs (AMD EPYC).", "HSE06 relaxation and search for lower states of the perfect supercell, in our DFT code (144 atoms): 37 s on one H200.", "HSE06 relaxation and search for lower states, in our DFT code (143 atoms): 35 s on one H200.", "HSE06 saddle search and search for lower states, in our DFT code (143 atoms): 35 s on one H200.", "PBEsol relaxation and search for lower states of the perfect supercell, in our DFT code (144 atoms): 89 s on 8 vCPUs (AMD EPYC).", "PBEsol relaxation and search for lower states, in our DFT code (143 atoms): 137 s on 8 vCPUs (Intel Xeon).", "PBEsol saddle search and search for lower states, in our DFT code (143 atoms): 96 s on 8 vCPUs (AMD EPYC)."]}